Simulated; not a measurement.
{"formula": "La5Sc4Ge4", "space_group": "I4/m", "property": "plasma frequency and Fermi velocity", "method": {"name": "r²SCAN", "program": "The DFT code and BoltzTraP2 26.3.1", "known_error": "In our tests on 28 metals, its plasma frequencies missed the measured ones by 13% in the median and were mostly too high, most of all in the magnets Fe and FeSn, at 1.7 and 2.6 times the measured."}, "notes": ["BoltzTraP2 interpolated the bands from 5165 irreducible k-points. The sums over the Fermi surface are at 300 K, without spin–orbit coupling. The plasma frequency is Drude's, unscreened. All electrons are taken to have one mean free path λ, which isn't calculated. Correlations that make electrons heavier are left out.", "These are the figures of the magnetic order that is given, and can change much with that order.", "The remaining notes are on the crystal's structure and ground state.", "r²SCAN can give a metal moments that are too large, or that the real one lacks, and can choose the wrong order."], "values": {"plasma_frequency_eV": 1.71, "rms_fermi_velocity_1e5_m_per_s": 2.07, "resistivity_times_mean_free_path_1e-16_ohm_m2": 40.6, "lowest_plasma_frequency_eV": 1.13, "highest_plasma_frequency_eV": 2.49, "resistivity_times_mean_free_path_along_best_axis_1e-16_ohm_m2": 21.7, "resistivity_times_mean_free_path_along_worst_axis_1e-16_ohm_m2": 72.0, "spin_polarisation_of_current_percent": 38}, "structure": {"cell": {"a": 12.698, "c": 4.357}, "sites": [["La", "2a", 0, 0, 0], ["La", "8h", 0.2977, 0.3669, 0], ["Sc", "8h", 0.0991, 0.5852, 0], ["Ge", "8h", 0.0565, 0.2529, 0]], "relaxed_in": "r²SCAN", "starting_structure": "a calculated one from the Alexandria database"}, "ground_state": {"method": "r²SCAN", "program": "dft", "energy_above_hull_meV_per_atom": 60, "magnetic_order": "ferromagnetic"}, "notes_on_the_results": {"notes": ["The plasma frequency is 1.13 eV in the ab plane and 2.49 along c, with a root mean square of 1.71.", "The resistivity times λ is 72.0 × 10⁻¹⁶ Ω m² in the ab plane and 21.7 along c, with a harmonic mean of 40.6.", "The mean plasma frequency is 1.42 eV for the majority spin and 0.95 eV for the minority spin, which add in squares. In these sums the two spins have 0.39 and 0.32 states per eV and atom, with root-mean-square velocities of 2.32 and 1.71 × 10⁵ m/s. With one relaxation time, the current's spin polarisation is 38%, in favour of the majority spin."]}, "run_times": {"this_property": ["r²SCAN single point with band energies, 19 runs (13 atoms, 324 k-points, spin-polarised): from 41 s (bands at 53 k-points) to 2.2 min (bands at 738 k-points) on 16 vCPUs (AMD EPYC), summing to 30 min.", "BoltzTraP2, band interpolation and Boltzmann transport, 5 runs (13 atoms): from 3 s (18 bands, 53 irreducible k-points) to 29 s (19 bands, 1,898 irreducible k-points) on 4 vCPUs (AMD EPYC), summing to 45 s.", "BoltzTraP2, band interpolation and Boltzmann transport (13 atoms, 19 bands, 5,165 irreducible k-points): 92 s on 32 vCPUs (Intel Xeon).", "Together these used 8.8 vCPU-hours."]}}